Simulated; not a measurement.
{"formula": "BaZn2P2", "space_group": "I4/mmm", "property": "surface energy and band edges", "of": {"face": "(0 0 1)", "termination": "half a plane of Ba, with P at 1.88 Å beneath it as cut"}, "method": {"name": "r²SCAN on a slab, with HSE06 for the band edges that are marked so", "program": "dft", "known_error": "In our tests on ten faces, ionisation energies were on average 0.4 eV off in HSE06 and 0.8 in r²SCAN, and up to 1.1 and 1.7 too low (MgO), and seven faces' affinities 0.3 and 0.4 eV off on average, and up to 0.9 and 1.2; the surface energy is untested."}, "notes": ["The cut leaves half of one plane on each side, and a face that ends in a whole plane can have very different values.", "The cut breaks 25.0 Ba–P (3.40 Å) bonds per nm², for the two new faces together.", "The slab is bare and stoichiometric. A learned potential (PET-OMat) chose its cut and starting positions, from which r²SCAN relaxed it, with its middle held. A reconstruction may have been missed.", "The remaining notes are on the crystal's structure and ground state.", "A real form can lie above another if it is made at high pressure or temperature. DFT can also misrank two forms, as r²SCAN puts rutile above anatase, and hcp Co above bcc."], "caution": "Some of these results are doubtful; see the notes after them.", "structure": {"cell": {"a": 4.002, "c": 13.279}, "sites": [["Ba", "2a", 0, 0, 0], ["Zn", "4d", 0, 0.5, 0.25], ["P", "4e", 0, 0, 0.3586]], "relaxed_in": "r²SCAN", "starting_structure": "a measured one from the Crystallography Open Database", "slab": {"atoms": 30, "thickness_A": 19.9, "surface_cell": {"a": 5.66, "b": 5.66, "gamma": 90.0}}}, "values": {"surface_energy_J_per_m2": 0.59, "ionisation_energy_eV": 1.15, "electron_affinity_eV": 1.01, "ionisation_energy_hse06_eV": 1.35, "electron_affinity_hse06_eV": 0.81, "gap_at_face_eV": 0.14, "tensile_surface_stress_averaged_over_directions_N_per_m": -0.4, "outer_atoms_move_out_from_slab_middle_A": {"Ba": -0.59}}, "measured": ["Measured on BaZn2P2 (I4/mmm): ionisation energy 4.9 eV (powder, photoelectron yield spectroscopy)."], "ground_state": {"method": "r²SCAN", "program": "dft", "energy_above_hull_meV_per_atom": 25, "magnetic_order": "none"}, "notes_on_the_results": {"notes": ["The ionisation energy lies outside the usual range, so it may be wrong.", "The remaining notes are on the crystal's structure and ground state.", "The crystal lies 25 meV per atom above another structure of this formula, one built by analogy with a form of BaZn₂As₂, in space group Pnma.", "In r²SCAN, a gap as narrow as this crystal's is often half the real one, or less."]}, "run_times": {"this_property": ["The learned potential PET-OMat, first guess at the structure, which DFT may not use (5 atoms): 6 s on 4 vCPUs (Intel Xeon).", "The learned potential PET-OMat, screening and relaxations of candidate slabs, 3 runs (at most 128 atoms): from 24 s (1 face) to 1.9 min (12 faces) on 16 vCPUs (Intel Xeon), summing to 2.9 min.", "r²SCAN relaxation in a fixed cell, 8 runs (cell with vacuum): from 11 s (20 atoms, 16 k-points, 4 steps) to 47 s (60 atoms, 12 k-points, 5 steps) on 16 vCPUs (AMD EPYC), summing to 3.4 min.", "r²SCAN single point, 7 runs (cell with vacuum): from 12 s (30 atoms, 25 k-points) to 50 s (60 atoms, 16 k-points) on 16 vCPUs (AMD EPYC), summing to 3.0 min.", "r²SCAN single point, 9 runs: from 9 s (5 atoms, 336 k-points) to 37 s (20 atoms, 28 k-points, cell with vacuum) on 4 vCPUs (AMD EPYC), summing to 3.0 min.", "r²SCAN single point with band energies, 4 runs (cell with vacuum): from 40 s (30 atoms, 25 k-points, bands at 28 k-points) to 89 s (60 atoms, 16 k-points, bands at 20 k-points) on 16 vCPUs (AMD EPYC), summing to 3.6 min.", "r²SCAN single point with band energies (5 atoms, 147 k-points, bands at 1 k-point): 7 s on 4 vCPUs (AMD EPYC).", "HSE06 single point with band energies, 2 runs (5 atoms, 147 k-points): 13 s (bands at 4 k-points) and 14 s (bands at 3 k-points) on 16 vCPUs (AMD EPYC).", "HSE06 single point, 4 runs (cell with vacuum): from 91 s (20 atoms, 9 k-points) to 32 min (40 atoms, 6 k-points) on 16 vCPUs (AMD EPYC), summing to 46 min.", "Together these used 16 vCPU-hours.", "These runs were for 4 cuts of its faces together."]}}